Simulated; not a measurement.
{"formula": "Rb3LiTc2O8", "space_group": "P-3m1", "property": "band gap", "method": {"name": "HSE06, without phonons or spin–orbit coupling", "program": "dft", "known_error": "In our one test on a magnet of a 4d or 5d metal HSE06's gap was about 2 eV wider than the measured one, and in 44 magnetic insulators of 3d metals it missed by 0.7 eV on average."}, "notes": ["Whether the gap is direct is judged in the zone of the magnetic cell, which is twice as large as the crystal's primitive cell and folds its bands.", "An atomic sphere holds only a third to three quarters of a 4d or 5d ion's spin.", "The remaining notes are on the crystal's structure and ground state.", "r²SCAN can choose the wrong magnetic order, or give one to a crystal that really has none."], "caution": "Some of these results are doubtful; see the notes after them.", "structure": {"cell": {"a": 5.965, "c": 7.815}, "sites": [["Rb", "1a", 0, 0, 0], ["Rb", "2d", "1/3", "2/3", 0.3412], ["Li", "1b", 0, 0, 0.5], ["Tc", "2d", "1/3", "2/3", 0.7689], ["O", "2d", "1/3", "2/3", 0.9919], ["O", "6i", 0.1739, 0.8261, 0.6837]], "relaxed_in": "r²SCAN", "starting_structure": "a calculated one from the Alexandria database"}, "values": {"band_gap_eV": 1.73, "gap_type": "indirect, but nearly direct", "least_direct_gap_eV": 1.74, "sizes_of_the_largest_moments_within_atomic_spheres_μB": {"Tc": 0.41}}, "ground_state": {"method": "r²SCAN", "program": "dft", "energy_above_hull_meV_per_atom": 51, "band_gap_eV": 0.31, "magnetic_order": "antiferromagnetic", "kind_of_order_is_decided_in_this_method": false}, "notes_on_the_results": {"notes": ["HSE06 can hold up moments and open a false gap in a compound of a 4d or 5d metal that is really a metal, as many ruthenates and molybdates are.", "The remaining notes are on the crystal's structure and ground state.", "The magnetic order is undecided, since the lowest states are too close to rank with confidence.", "A distortion to a lower symmetry strains the crystal by up to 1.2% and shifts atoms by up to 0.10 Å, which is averaged out in the structure that is given."]}, "run_times": {"this_property": ["HSE06 single point with band energies (28 atoms, 24 k-points, bands at 5 k-points, spin-polarised): 78 s on 32 vCPUs (Intel Xeon)."]}}